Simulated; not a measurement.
{"formula": "Ta2WB2", "space_group": "P4/mbm", "property": "relaxed structure and formation energy", "method": {"name": "r²SCAN", "program": "dft", "known_error": "On alloys and other crystals with few anions or none in our tests, it missed measured formation enthalpies by 0.05 eV per atom and volumes by 1.5% on average. Its competing phases and elements may have used one too. Put on one zero, their energies agreed within 0.13 meV per atom in nine of ten, but about one magnetic run in fifty ended in another state."}, "notes": ["A learned potential took the relaxation's first steps, and DFT finished it. No distortion of lower symmetry was looked for, except any that an order of spins or orbitals brings, so the crystal may be unstable against one.", "The values with spin–orbit coupling rest on a further run, with no atom moved. All the others leave it out.", "The hull is built from a list of measured and predicted phases of these elements, in the same method. Most of those were relaxed by a learned potential and then loosely by DFT, which in a few left the potential's cell as it was.", "In our tests the cohesive energies of 22 transition metals missed by 0.4 eV per atom on average, and a compound carries its elements' errors in proportion.", "The states at the Fermi level are averaged over about 0.1 eV.", "The formation energy is relative to bcc Ta, bcc W and α-rhombohedral B.", "Our list of phases has no other structure of this formula, so none was compared."], "structure": {"cell": {"a": 6.094, "c": 3.275}, "sites": [["Ta", "4g", 0.1772, 0.6772, 0], ["W", "2b", 0, 0, 0.5], ["B", "4h", 0.3891, 0.8891, 0.5]], "relaxed_in": "r²SCAN", "before_relaxation": {"source": "a calculated one from the Alexandria database", "space_group": "P4/mbm", "cell": {"a": 6.123, "c": 3.295}, "sites": [["Ta", "4g", 0.1772, 0.6772, 0], ["W", "2b", 0, 0, 0.5], ["B", "4h", 0.3891, 0.8891, 0.5]]}}, "values": {"formation_energy_eV_per_atom": -0.732, "energy_above_hull_meV_per_atom": 0, "cohesive_energy_eV_per_atom": 7.98, "band_gap_eV": 0.0, "states_at_fermi_level_per_eV_per_atom": 0.19, "unenhanced_sommerfeld_coefficient_mJ_per_K2_per_mol_of_atoms": 0.44, "density_g_per_cm3": 15.49, "volume_Å3_per_atom": 12.16, "magnetic_order": "none", "formation_energy_with_spin_orbit_eV_per_atom": -0.737, "band_gap_with_spin_orbit_eV": 0.0, "states_at_fermi_level_with_spin_orbit_per_eV_per_atom": 0.16, "dimensions_of_bonding": 3, "is_polar": false, "nearest_neighbours_Å": {"B–B": 1.91, "Ta–B": 2.43, "W–B": 2.47}, "neighbours": {"Ta": "6 B (4 at 2.43 and 2 at 2.45 Å), 4 W at 2.78 Å and 7 Ta (1 at 3.05, 4 at 3.17 and 2 at 3.27 Å)", "W": "4 B at 2.47 Å, 8 Ta at 2.78 Å and 2 W at 3.27 Å", "B": "1 B at 1.91 Å, 6 Ta (4 at 2.43 and 2 at 2.45 Å) and 2 W at 2.47 Å"}, "lowest_mixture_of_other_formulas": [{"formula": "TaB", "space_group": "Cmcm", "share_of_atoms": 0.8, "formation_energy_eV_per_atom": -0.884, "structure_is_from": "the Materials Project"}, {"formula": "W", "share_of_atoms": 0.2}], "energy_above_that_mixture_meV_per_atom": -24}, "notes_on_the_results": {"notes": ["The relaxed crystal is itself among the listed phases, one built by analogy with a form of Ta₂CrB₂.", "No lower state came from starting with parallel spins.", "Its electrons could fill whole bands, but these overlap the next by at least 0.77 eV."]}, "run_times": {"relaxation_and_ground_state": ["The learned potential PET-MAD, first guess at the structure, which DFT may not use (10 atoms): 19 s on 4 vCPUs (AMD EPYC).", "r²SCAN single point, 5 runs (10 atoms): from 9 s (72 k-points, spin-polarised) to 20 s (704 k-points) on 4 vCPUs (AMD EPYC), summing to 67 s.", "r²SCAN relaxation (10 atoms, 300 k-points, 6 steps): 26 s on 4 vCPUs (AMD EPYC).", "r²SCAN relaxation (10 atoms, 704 k-points, 5 steps): 8 s on 16 vCPUs (AMD EPYC).", "r²SCAN single point with band energies (10 atoms, 350 k-points, bands at 188 k-points): 6 s on 16 vCPUs (AMD EPYC).", "r²SCAN single point with density of states (10 atoms, 225 k-points, 1,800-point k-mesh for the density of states): 19 s on 4 vCPUs (AMD EPYC).", "r²SCAN+SOC single point with density of states (10 atoms, 225 k-points, 1,800-point k-mesh for the density of states): 17 s on 16 vCPUs (AMD EPYC).", "Together these used 17 vCPU-minutes."]}}